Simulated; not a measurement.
{"formula": "La6PtSn2", "space_group": "P-62m", "property": "a calculation that gave no result", "of": {"calculation": "a slab", "settings": {"faces": 3, "most_electrons": 2100, "hybrid_electrons": 1200, "states": true, "thickness": 12, "hybrid": false}, "face": "(1 1 -2 0)", "cut": "2 of 2"}, "method": {"name": "a slab, for the crystal as relaxed in r²SCAN", "program": "dft"}, "notes": ["The remaining notes are on the crystal's structure and ground state.", "r²SCAN can give a metal moments that are too large, or that the real one lacks, and can choose the wrong order."], "caution": "The crystal's structure or ground state is in some doubt; see the notes after the results.", "structure": {"cell": {"a": 8.725, "c": 4.403}, "sites": [["La", "3f", 0.4105, 0, 0], ["La", "3g", 0.7588, 0, 0.5], ["Pt", "1a", 0, 0, 0], ["Sn", "2d", "1/3", "2/3", 0.5]], "relaxed_in": "r²SCAN", "starting_structure": "a calculated one from the Alexandria database"}, "ground_state": {"method": "r²SCAN", "program": "dft", "energy_above_hull_meV_per_atom": 32, "magnetic_order": "antiferromagnetic", "kind_of_order_is_decided_in_this_method": false}, "notes_on_the_results": {"notes": ["The slab of (1 1 -2 0) gave no values. A run needed more time or memory than it was given.", "The remaining notes are on the crystal's structure and ground state.", "The magnetic order is undecided, since the lowest states are too close to rank with confidence.", "In its magnetic order, a distortion shifts atoms by up to 0.02 Å, which is averaged out in the structure that is given."]}, "run_times": {"this_calculation": ["The learned potential PET-OMat, first guess at the structure, which DFT may not use (18 atoms): 9 s on 4 vCPUs (AMD EPYC).", "The learned potential PET-OMat, screening and relaxations of candidate slabs, 3 runs (at most 96 atoms): from 28 s (1 face) to 4.2 min (10 faces) on 16 vCPUs (AMD EPYC), summing to 5.9 min.", "r²SCAN relaxation in a fixed cell, 3 runs (spin-polarised, cell with vacuum): from 4.0 min (18 atoms, 45 k-points, 7 steps) to 21 min (36 atoms, 27 k-points, 9 steps) on 16 vCPUs (AMD EPYC), summing to 43 min.", "r²SCAN single point, 6 runs (spin-polarised): from 2.7 min (18 atoms, 91 k-points, cell with vacuum) to 16 min (36 atoms, 52 k-points, cell with vacuum) on 16 vCPUs (AMD EPYC), summing to 40 min.", "r²SCAN relaxation in a fixed cell, with its SCF unconverged (72 atoms, 18 k-points, spin-polarised, cell with vacuum): 2.1 h on 32 vCPUs (AMD EPYC).", "r²SCAN relaxation in a fixed cell, with its SCF unconverged (54 atoms, 15 k-points, spin-polarised, cell with vacuum): 5.1 h on 16 vCPUs (Intel Xeon).", "r²SCAN relaxation in a fixed cell, out of memory, 2 runs (spin-polarised, cell with vacuum): 4 s (54 atoms, 15 k-points) and 7 s (72 atoms, 18 k-points) on 32 vCPUs (Intel Xeon).", "r²SCAN relaxation in a fixed cell, unfinished (72 atoms, 18 k-points, spin-polarised, cell with vacuum): 5.0 h on 32 vCPUs (Intel Xeon).", "r²SCAN relaxation in a fixed cell, unfinished (54 atoms, 15 k-points, spin-polarised, cell with vacuum): 10 h on 16 vCPUs (AMD EPYC).", "Together these used 493 vCPU-hours."]}}